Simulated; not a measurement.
{"formula": "Ge3Si13", "space_group": "P1", "property": "point defect", "of": {"defect": "Ga on Ge's site", "site": ["Ge", "1a", 0.5001, 0.8155, 0.062]}, "method": {"name": "DD-RSH-CAM supercell at one k-point, with the atoms held where r²SCAN left them after a search in PBEsol, and corrected for its size", "program": "VASP 6.6.1, with our DFT code for the band gap and the permittivities, and pydefect 0.10.1 for the correction", "known_error": "Four deep acceptors' levels were 0.4 to 1.2 eV deeper than measured."}, "notes": ["Only the nearest neighbours are listed, so longer bonds may be left out."], "caution": "Some of these results are doubtful; see the notes after them.", "values": {"host_band_gap_eV": 1.04, "stable_charges": [0, -1], "transition_levels": [{"charges": "0/-1", "above_valence_band_eV": null, "below_conduction_band_eV": null}]}, "structure": {"cell": {"a": 6.714, "b": 10.254, "c": 10.255, "alpha": 81.78, "beta": 70.9, "gamma": 83.74}, "sites": [["Ge", "1a", 0, 0, 0], ["Ge", "1a", 0.0008, 0.3736, 0.8759], ["Ge", "1a", 0.3724, 0.6059, 0.046], ["Ge", "1a", 0.5001, 0.8155, 0.062], ["Ge", "1a", 0.8728, 0.6735, 0.3581], ["Ge", "1a", 0.8739, 0.5506, 0.7305], ["Si", "1a", 0.0004, 0.2499, 0.2506], ["Si", "1a", -0.0003, 0.8787, 0.3754], ["Si", "1a", 0.0002, 0.755, 0.7478], ["Si", "1a", 0.0025, 0.498, 0.4966], ["Si", "1a", 0.3723, 0.8614, 0.2995], ["Si", "1a", 0.3725, 0.7369, 0.6708], ["Si", "1a", 0.3736, 0.1109, 0.5464], ["Si", "1a", 0.3746, 0.2329, 0.1717], ["Si", "1a", 0.3747, 0.4839, 0.4215], ["Si", "1a", 0.378, 0.9884, 0.9176], ["Si", "1a", 0.3794, 0.3597, 0.7941], ["Si", "1a", 0.4931, 0.6882, 0.4384], ["Si", "1a", 0.4962, 0.5636, 0.8082], ["Si", "1a", 0.499, 0.0631, 0.3134], ["Si", "1a", 0.5004, 0.1896, 0.9363], ["Si", "1a", 0.5008, 0.3127, 0.5613], ["Si", "1a", 0.5001, 0.4338, 0.1894], ["Si", "1a", 0.5002, 0.9393, 0.6854], ["Si", "1a", 0.8718, 0.1713, 0.857], ["Si", "1a", 0.8725, 0.0487, 0.2369], ["Si", "1a", 0.8722, 0.4203, 0.1126], ["Si", "1a", 0.8748, 0.2968, 0.4835], ["Si", "1a", 0.8739, 0.9249, 0.6084], ["Si", "1a", 0.8776, 0.7947, 0.982], ["Si", "1a", 0.9948, 0.6234, 0.1228], ["Si", "1a", 0.9994, 0.1264, 0.6239]], "relaxed_in": "r²SCAN", "starting_structure": "a calculated one from the Open Quantum Materials Database"}, "ground_state": {"method": "r²SCAN", "program": "our DFT code", "energy_above_hull_meV_per_atom": 5, "magnetic_order": "none"}, "notes_on_the_results": {"notes": ["Charges from +1 to −1 were calculated, in a supercell of 64 atoms whose images lie 10.3 Å apart. There, at one mean-value k-point, away from Γ, VASP relaxed ten defect structures with PBEsol, and then, with r²SCAN, the best at each charge that the defect held. A relaxation stops, often at its first step in the second functional, once it is predicted to gain under 4 meV more in the first or 8 meV in the second, and that gain is counted. One that runs out of steps may have up to 50 meV left. The size correction (after Kumagai and Oba) uses a static permittivity of 12.2. Of three sites it is on the one that is lowest at a charge of −1, by 0.02 and 0.06 eV in PBEsol. Its other charges were started only there, and on another site its levels may differ. Of the six sites that Ge has, only three were calculated.", "VASP then ran DD-RSH-CAM on two of the defect's structures and on the perfect cell, with the atoms held. Those are the states that were stable in r²SCAN or might become so, and the hybrid hasn't tested any other charge. The valence-band top is the perfect cell's highest level, moved by r²SCAN's step from its k-point to the true top, and the gap of 1.0 eV is DD-RSH-CAM's by our DFT code. DD-RSH-CAM's share of exact exchange falls from 100% at short range to 8% at long range, which is the inverse of the crystal's electronic permittivity, and is half way between at 0.4 Å.", "A carrier is widely spread in the hybrid. In so small a cell its exchange with itself and the size correction then make its level too deep, so that isn't settled. In our tests such acceptors came out 0.15 to 0.35 eV deeper than measured.", "As the Fermi level rises through the gap, the defect's charge goes from 0 to −1. (0/−1) isn't settled, and came out 0.14 eV above the valence-band top and 0.90 eV below the conduction-band bottom. No positive state was found to be stable in the gap.", "Counting from the valence-band top, the study from r²SCAN's energies, in HSE06's gap of 1.1 eV, has (0/−1) shallow, about 0.03 eV from the valence-band top by a hydrogen-like model.", "At a charge of −1, it has 3 Si at 2.39 Å and 1 Ge at 2.42 Å, where Ge had 3 Si at 2.40 Å and 1 Ge at 2.45 Å. At a charge of 0, with one unpaired electron, it has 3 Si at 2.38 to 2.42 Å and 1 Ge at 2.44 Å, where Ge had 3 Si at 2.40 Å and 1 Ge at 2.45 Å.", "At a charge of 0 a carrier has a wide orbital, which in so small a cell gains up to 0.14 eV too much by exchange with itself, so it may be bound that much less.", "The remaining notes are on the crystal's structure and ground state.", "At its size, the gap in r²SCAN is typically 20 to 40% too narrow, by our tests, and can be under half the real one."]}, "run_times": {"this_property": ["Our DFT code, r²SCAN DFPT permittivity and Born charges with their ground state (32 atoms, 40 k-points, 105-point k-mesh for the density and further k-points of its own for the field's response): 8.8 min on 16 vCPUs (AMD EPYC).", "Our DFT code, RPA@r²SCAN dielectric matrix at one q-point with its ground state (32 atoms, 2 k-points, 2,749 empty bands, 100 eV screening cutoff): 3.1 min on 16 vCPUs (AMD EPYC).", "Our DFT code, DD-RSH-CAM single point (32 atoms, 18 k-points): 4.4 min on 32 vCPUs (Intel Xeon).", "Our DFT code, DD-RSH-CAM's screened stand-in single point with band energies (32 atoms, 18 k-points, bands at 7 k-points): 7.2 min on 32 vCPUs (AMD EPYC).", "Our DFT code, r²SCAN single point (32 atoms, 18 k-points): 2.0 min on 4 vCPUs (AMD EPYC 7R43).", "Our DFT code, HSE06 single point with band energies (32 atoms, 18 k-points, bands at 7 k-points): 9.7 min on 32 vCPUs (AMD EPYC).", "Our DFT code, r²SCAN single point with band energies (32 atoms, 40 k-points, bands at 4 k-points): 44 s on 4 vCPUs (AMD EPYC 9R45).", "Our DFT code, r²SCAN DFPT Γ-point phonons, permittivity and Born charges with their ground state (32 atoms, 40 k-points, 105-point k-mesh for the density and further k-points of its own for the field's response): 8.2 min on 16 vCPUs (AMD EPYC).", "pydefect, finite-size charge corrections, 10 runs: 2 s each on 4 vCPUs, summing to 20 s.", "Its runs, timed or not, include those on the perfect crystal, and the semilocal search for the defect's structures."]}}